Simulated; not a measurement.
{"material": "amorphous Ge₁₅Te₅₅S₂₄Se₆", "family": "selector and phase-change alloys", "design": {"base": "Te", "second": "Ge", "second_percent": 15, "third": "Se", "third_percent": 6, "fourth": "S", "fourth_percent": 24}, "nominal_atomic_percent": {"Ge": 15.0, "S": 24.0, "Se": 6.0, "Te": 55.0}, "method": "A learned potential (a NEP) cooled 6 melts of about 100 atoms (starting temperature 1200 K) at 0.7 K/ps, under 0.3 GPa, and another, PET-MAD, annealed them. r²SCAN+rVV10 then relaxed each glass's atoms and volume at 0 K. The melts were cooled under a load, which was chosen to bring six trial glasses near their measured densities. So fast a quench leaves more disorder than a real glass has, and the composition may really crystallise or unmix. The cells were relaxed in r²SCAN+rVV10 at one k-point, without spin, first by VASP and then more tightly by our DFT code, which moved a cell's atoms by up to 1.10 Å. The density, the neighbours, the spectrum and HSE06's levels are our DFT code's, of the cells as it left them. The moduli, the formation energy and any dielectric constant are VASP's, of the cells as VASP had left them. A cell counts as relaxed if no force is over 0.15 eV/Å. A learned potential proposes how the ions follow a strain or a field, and directions in which it slides are pinned. That can leave one cell's modulus a fifth too high. The moduli are Voigt's averages, an upper bound. Neighbours are counted within 0.4 Å of the sum of their covalent radii but not across four-membered rings, and their means are over the atoms. The mean bond length averages each kind of bond's median. The formation energy is from the elements' crystals and molecules, whose runs had their own cutoff and k-meshes, with no correction. The electrons' responses are plain r²SCAN's. The spectrum is our DFT code's, of independent electrons on a 2×2×2 mesh, with the empty bands raised by HSE06's shift. Tauc's line is fitted where α is 100,000 to 400,000 per cm. The index is at 1550 nm, from that spectrum alone. The index leaves out the defects' absorption, below the Tauc gap or under 0.25 eV in r²SCAN. From that cut up to the foot of the range of Tauc's fit, or to 0.2 eV above the cut if that is higher, ε₂ is capped by a curve of Tauc's form, (1 − cut/E)², which is scaled to meet the spectrum there, so that ε₂ falls to zero with no step. That shape is a choice. The index's standard error holds the cut and the cap still. A nearly gapless cell's index can be a fifth from the others'. The gap between a cell's HSE06 levels is left out where its gap at Γ in r²SCAN+rVV10 is under 0.25 eV, as such a cell may have a lower state with spin. In plain r²SCAN the mean gap of the cells whose HSE06 gaps are given is 0.68 eV at Γ, but 0.51 eV on the spectrum's mesh, so a gap at Γ can overstate a cell's band gap.", "check_against_measurements": {"summary": "Against measurements on chalcogenide films and glasses, this method's mean error, and its root-mean-square error in a change, were: density 3% low and 4% (32 cases, and 1 with no value); Young's modulus 14% low and 20% (32 cases); index 7% high and 11% (18 cases); dielectric constant κ 4% high and 24% (8 cases, and 2 with no value); Tauc gap 22% low and 29% (27 cases). Over amorphous materials of all sorts, they were 1% high and 2% for 50 bond lengths, and 1% high and 13% for 53 coordination numbers. Between like materials the Tauc gap did no better than predicting no change. There were too few cases to judge dielectric constant κ. No formation energy or thermal conductivity was compared. The check didn't have the cap on the spectrum, or our DFT code's relaxation, spectra and levels, so the errors with those are untested.", "properties": {"density": {"bar": "met", "least_change_taken_as_resolved": "10%"}, "Young's modulus": {"bar": "missed, with an error in a change of 20%, against a bar of 13% and 44% for predicting no change", "least_change_taken_as_resolved": "22%"}, "refractive index": {"bar": "missed, with an error in a change of 11%, against a bar of 3.5% and 22% for predicting no change", "least_change_taken_as_resolved": "13%"}, "mean bond length": {"bar": "missed, with an error in a change of 2.7% among films, against a bar of 2% and 22% for predicting no change", "least_change_taken_as_resolved": "4%"}, "mean coordination number": {"bar": "missed, with an error in a change of 13% (15% among films), against a bar of 10% and 69% for predicting no change", "least_change_taken_as_resolved": "17%"}}, "failed": {"Tauc gap, between like materials": "an error in a change of 29%, against a bar of 9% and 24% for predicting no change"}}, "caution": "Some of these results are doubtful; see the notes after them.", "density_g_per_cm3": {"mean": 4.726, "standard_error": 0.031, "cells": 6}, "youngs_modulus_gpa": null, "refractive_index": {"mean": 3.454, "standard_error": 0.054, "cells": 6}, "tauc_gap_ev": {"mean": 0.873, "standard_error": 0.032, "cells": 6}, "mean_coordination": {"mean": 2.383, "standard_error": 0.018, "cells": 6}, "mean_bond_length_angstrom": {"mean": 2.533, "standard_error": 0.004, "cells": 6}, "formation_energy_ev_per_atom": {"mean": -0.042, "standard_error": 0.003, "cells": 6}, "reuss_lower_bound_on_youngs_modulus_gpa": null, "neighbours": {"Ge": {"S": {"number": 2.867, "median_distance_angstrom": 2.239}, "Se": {"number": 0.589, "median_distance_angstrom": 2.375}, "Te": {"number": 0.544, "median_distance_angstrom": 2.605}}, "S": {"Ge": {"number": 1.792, "median_distance_angstrom": 2.239}, "Te": {"number": 0.201, "median_distance_angstrom": 2.443}}, "Se": {"Ge": {"number": 1.472, "median_distance_angstrom": 2.375}, "Te": {"number": 0.528, "median_distance_angstrom": 2.595}}, "Te": {"Ge": {"number": 0.148, "median_distance_angstrom": 2.605}, "S": {"number": 0.088, "median_distance_angstrom": 2.443}, "Se": {"number": 0.058, "median_distance_angstrom": 2.595}, "Te": {"number": 1.861, "median_distance_angstrom": 2.8}}}, "spectrum": {"note": "Near and below the gap it includes the defect states that so fast a quench leaves. There one cell's transition can dominate, and so coarse a mesh can exaggerate it. Points that those lowest transitions dominate are left out.", "photon_energy_ev": [0.9, 1.4, 1.9, 2.4, 2.9, 3.4, 3.9], "epsilon_2": [1.731, 4.237, 8.405, 11.096, 11.819, 10.866, 8.594]}, "each_cells_hse06_gap_between_levels_at_gamma_ev": [1.073, 1.181, null, 1.205, 0.69, null], "hse06_shift_of_the_spectrum_ev": 0.361, "each_cells_refractive_index": [3.382, 3.261, 3.589, 3.372, 3.515, 3.59], "notes_on_the_results": {"known_limit": "A later test found that the cells of amorphous Ge₁₅Te₅₅S₂₄Se₆ have partly unmixed. On average, Te is 81% of the atoms in a cell's richer half and 33% in the other, where a random mix would give about 63% and 47%. The means over the cells may therefore depend on their size, and needn't be a uniform film's.", "why_null": "Values of youngs_modulus_gpa and reuss_lower_bound_on_youngs_modulus_gpa that aren't known to be sound are left out.", "remarks": ["Cell 1 gave no response to a field. As VASP had left it, its ε∞ was very uneven or far too large, as a level in the gap can make it, and is left out.", "Cell 2 gave no response to a field. The electrons didn't reach self-consistency.", "Cell 3 gave no response to a field. As VASP had left it, its gap in r²SCAN is under 0.25 eV, which is too narrow for a finite field.", "Cell 4 gave no response to a field. The electrons didn't reach self-consistency.", "Cell 6 gave no elastic constants. The learned potential, which proposes the ions' moves, kept sliding into other minima.", "HSE06's highest filled and lowest empty levels at Γ may be a defect's.", "HSE06's shift is how much further apart it puts the six levels on each side of the gap, on average, than r²SCAN does.", "Tauc's line is fitted to the cells' mean r²SCAN spectrum of independent electrons, raised by HSE06's shift, where α is 100,000 to 400,000 cm⁻¹.", "The cells that have a spectrum have a mean density of 4.726 g/cm³.", "The index depends on the place and the shape of its cut. With a linear ramp from 0.2 eV below the cut to 0.2 eV above it, in place of the cap, it would be 3.529."]}, "run_times": ["melt and quench on a learned NEP in LAMMPS, and an anneal on PET-MAD-S 1.6, 6 runs (100 atoms): 748 to 1,138 s each on 4 vCPUs (AMD EPYC, Intel Xeon).", "r²SCAN+rVV10 relaxation in our DFT code, 6 runs (100 atoms): 138 to 767 s each on 8 vCPUs (Intel Xeon).", "r²SCAN optical spectrum and HSE06 levels in our DFT code, 6 runs (100 atoms): 120 to 262 s each on 16 vCPUs (AMD EPYC, Intel Xeon)."]}